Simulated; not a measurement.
{"formula": "Ca2Pt2In", "space_group": "Immm", "property": "optical response and colour of a metal", "method": {"name": "r²SCAN", "program": "dft", "known_error": "In our tests on 21 metals, its reflectance near 633 nm missed the measured one by 4 percentage points in the median, but by 19 to 28 in copper, TiN and AuAl₂, and in an earlier test by 38 in VN."}, "notes": ["The spectrum is that of independent particles, without local fields or spin–orbit coupling. The free electrons' damping isn't calculated, but taken as 0.1 eV. The transitions between bands are smeared by 0.1 eV, and their lifetimes, which would smooth peaks and dips, are left out.", "A reflectance is a flat surface's at normal incidence, and the colour is that of its mirror reflection in daylight. They and ε are means over polarisations. The film is free-standing and has that mean ε, and the sunlight is AM1.5G. The sphere is far smaller than the wavelength, and a value for a range is a mean over photon energy. The dip is the lowest clear local minimum from 390 to 750 nm, and its place is only rough.", "The lowest plasmon is taken as the first energy at which ε₁ rises through zero with an ε₂ under 2, or under 5 if that zero is sharp. The strongest peak of energy loss can lie far higher. Over 8 eV ε₁ often grazes zero, so the plasmon can be many eV wide, and another zero could have counted. Its energy hasn't been tested against measurement."], "structure": {"cell": {"a": 4.446, "b": 5.838, "c": 8.683}, "sites": [["Ca", "4i", 0, 0, 0.3013], ["Pt", "4g", 0, 0.2688, 0], ["In", "2b", 0, 0.5, 0.5]], "relaxed_in": "r²SCAN", "starting_structure": "a calculated one from the Alexandria database"}, "values": {"unscreened_plasma_energy_of_free_electrons_eV": 4.91, "least_unscreened_plasma_energy_over_polarisations_eV": 3.69, "polarisation_of_plasmon_and_onset": "along a", "lowest_plasmon_eV": 11.32, "interband_onset_eV": null, "reflectance_percent": {"450 nm": 36, "550 nm": 52, "633 nm": 52, "650 nm": 53}, "permittivity_at_633_nm": {"ε1": -0.84, "ε2": 12}, "dip_in_reflectance": {"wavelength_nm": 450, "reflectance_percent": 36}, "interband_ε2": {"0.5 eV": 64, "0.75 eV": 25, "1 eV": 16, "1.25 eV": 10, "1.5 eV": 7.8, "2 eV": 12, "3 eV": 9.5, "5 eV": 5.4}, "plasmonic_quality_−ε1/ε2_at_633_nm": 0.07, "colour_CIELAB": {"L*": 76, "a*": -4, "b*": 14, "C*": 15}, "sunlight_absorbed_by_an_opaque_piece_percent": 42, "daylight_through_a_10_nm_film_percent": 38, "width_of_hyperbolic_range_eV": 0.0, "absorption_of_a_small_sphere_in_water_um2_per_um3": {"400 to 700 nm": 24, "700 to 1350 nm": 9.2}, "mean_interband_ε2_from_800_to_2500_nm": 20}, "ground_state": {"method": "r²SCAN", "program": "dft", "energy_above_hull_meV_per_atom": 21, "magnetic_order": "none"}, "notes_on_the_results": {"notes": ["The free electrons' plasma energy is 4.91 eV (6.5 along a, 3.7 along b and 4.1 along c). The plasmon is given for light polarised along a, where the crystal conducts best. That polarisation's ε₁ first rises through zero at 3.78 eV, but with an ε₂ of 5.5 that is too damped to count as a plasmon. The lowest zero that is sharp, or has little loss, is the plasmon at 11.32 eV.", "Up to 8 eV, the mean ε₂ of the transitions between bands has local peaks of 12 at 2.0 eV and 7.4 at 4.4 eV. For light polarised along a, the ε₂ of the transitions between bands is already over 1 at 0.3 eV, the lowest energy that is looked at, so no onset is given. A clear window, in which it stays under 1 just above the plasmon, is looked for only where the plasmon lies under 5 eV.", "At 633 nm, by axis, ε is −10 + 6.0i along a, 6.4 + 26i along b and 1.6 + 5.4i along c. Depending on the polarisation, it reflects 76% along a, 54% along b and 27% along c, a contrast of 49 points.", "Between 0.5 and 5 eV, a small sphere of it in water absorbs with its most prominent peak at 2.52 eV, where its cross-section for each volume is 37 μm² per μm³ and ε is −3.5 + 3.7i for the polarisation that absorbs most. By 5 eV that cross-section has risen further, to 77. The sphere's plasmon needs ε₁ near −3.5 and a small ε₂.", "From 1.28 eV to 4.96 eV, ε₁ is negative for one polarisation and positive for another, and that is the widest of several such stretches. But to count as hyperbolic it has to be larger in size than ε₂ in both, and no such range is 0.05 eV wide. Within that stretch it comes nearest at 3.48 eV, where ε is −0.37 + 6.2i along a, −8.5 + 9.1i along b and 5.4 + 5.9i along c.", "The remaining notes are on the crystal's structure and ground state.", "The crystal lies 21 meV per atom above another structure of this formula, one from the Materials Project in space group C2/c."]}, "run_times": {"this_property": ["r²SCAN single point with independent-particle optics (5 atoms, 576 k-points, 288-point k-mesh for the optics, 89 bands, k·p interpolation between the k-points): 77 s on 4 vCPUs (Intel Xeon)."]}}